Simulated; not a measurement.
{"formula": "CuRh2Se4", "space_group": "Fd-3m", "property": "plasma frequency and Fermi velocity", "method": {"name": "r²SCAN", "program": "The DFT code and BoltzTraP2 26.3.1", "known_error": "In our tests on 28 metals, its plasma frequencies missed the measured ones by 13% in the median and were mostly too high, most of all in the magnets Fe and FeSn, at 1.7 and 2.6 times the measured."}, "notes": ["BoltzTraP2 interpolated the bands from 35 irreducible k-points. The sums over the Fermi surface are at 300 K, without spin–orbit coupling. The plasma frequency is Drude's, unscreened. All electrons are taken to have one mean free path λ, which isn't calculated. Correlations that make electrons heavier are left out."], "structure": {"origin_choice": 2, "cell": {"a": 10.303}, "sites": [["Cu", "8a", 0.125, 0.125, 0.125], ["Rh", "16d", 0.5, 0.5, 0.5], ["Se", "32e", 0.259, 0.259, 0.259]], "relaxed_in": "r²SCAN", "starting_structure": "a calculated one from the Materials Project"}, "values": {"plasma_frequency_eV": 1.86, "rms_fermi_velocity_1e5_m_per_s": 1.79, "resistivity_times_mean_free_path_1e-16_ohm_m2": 28.0}, "ground_state": {"method": "r²SCAN", "program": "dft", "energy_above_hull_meV_per_atom": 0, "magnetic_order": "none"}, "notes_on_the_results": {"notes": ["On their own k-mesh, these sums have 0.81 states per eV and atom at the Fermi level."]}, "run_times": {"this_property": ["r²SCAN single point with band energies, 2 runs (14 atoms, 6×6×6 k-mesh): 21 s (bands at 35 k-points) and 45 s (bands at 20 k-points) on 4 vCPUs.", "r²SCAN single point with band energies (14 atoms, 6×6×6 k-mesh, bands at 320 k-points): 22 s on 16 vCPUs (AMD EPYC).", "BoltzTraP2, band interpolation and Boltzmann transport, 2 runs (14 atoms, 5 bands): 3 s (35 irreducible k-points) and 5 s (20 irreducible k-points) on 4 vCPUs (AMD EPYC).", "Together these used 11 vCPU-minutes."]}}